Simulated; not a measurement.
{"formula": "Ca3BiN", "space_group": "Pm-3m", "property": "Seebeck coefficient against doping and temperature", "of": {"carriers": "electrons"}, "method": {"name": "Boltzmann equation at a constant relaxation time, on r²SCAN's bands with spin–orbit coupling", "program": "The DFT code and BoltzTraP2 26.3.1", "known_error": "In our tests on 18 doped crystals with gaps under 1 eV in r²SCAN, it missed 76 measured coefficients by 24 μV/K in the median, and nine in ten by under 100."}, "notes": ["BoltzTraP2 interpolated the bands from 67 k-points that symmetry leaves distinct, and misses further points near the edges by about 1 meV.", "The undoped values hang on the gap, and the coefficient above all on the assumption that electrons and holes have the same relaxation time. At 300 K they hold only for a perfect crystal, since a real one's defects can outnumber so few carriers.", "Each mass is that of one parabolic band with as many electrons and the same conductivity or Seebeck coefficient. Those are of the electrons alone, and count the undoped crystal's own among them.", "While one sign of carrier conducts, the coefficient depends on how the relaxation time changes with energy, and not on its length. The second set of values has scattering in proportion to the density of states, which in doped crystals missed measurements by more, nearly always falling short, and sometimes had the wrong sign.", "The highest power factor is sought among the dopings of 10¹⁷ to 10²¹ per cm³ that give the coefficient the carriers' own sign, and leave the Fermi level within 0.5 eV of the gap.", "Doping only moves the Fermi level in the static crystal's bands, which is crude at 10²¹ per cm³. Phonon drag and polarons are left out, and whether the crystal can be so doped or so heated isn't calculated.", "The remaining notes are on the crystal's structure and ground state.", "The ground state's two gaps alone don't show whether spin–orbit coupling has inverted the bands.", "Without spin–orbit coupling, the gap in r²SCAN of a compound of Pb, Bi or Po can be far wider than the real one, as it is in PbTe and Bi₂Te₃.", "With spin–orbit coupling a gap in r²SCAN is usually too narrow, unless the bands are inverted, so it needn't be nearer the real one than the gap without."], "caution": "Some of these results are doubtful; see the notes after them.", "structure": {"cell": {"a": 4.885}, "sites": [["Ca", "3c", 0, 0.5, 0.5], ["Bi", "1a", 0, 0, 0], ["N", "1b", 0.5, 0.5, 0.5]], "relaxed_in": "r²SCAN", "starting_structure": "a measured one from the Crystallography Open Database"}, "values": {"net_doping_per_cm3": [1e+18, 1e+19, 1e+20, 1e+21], "seebeck_coefficient_microvolt_per_K": {"300 K": [-396, -209, -74, -23], "600 K": [-311, -304, -138, -46], "900 K": [6, -277, -188, -68]}, "seebeck_coefficient_with_scattering_by_density_of_states_microvolt_per_K": {"300 K": [-331, -149, -35, -7], "600 K": [-70, -231, -81, -16], "900 K": [165, -108, -120, -26]}, "conductivity_over_relaxation_time_1e18_per_ohm_m_s": {"300 K": [0.099, 0.95, 7.5, 52], "600 K": [0.11, 0.81, 7.1, 51], "900 K": [0.51, 0.85, 6.6, 50]}, "undoped_seebeck_coefficient_microvolt_per_K": {"300 K": 210, "600 K": 109, "900 K": 67}, "undoped_seebeck_coefficient_with_scattering_by_density_of_states_microvolt_per_K": {"300 K": 502, "600 K": 274, "900 K": 189}, "undoped_conductivity_over_relaxation_time_1e18_per_ohm_m_s": {"300 K": 0.00073, "600 K": 0.086, "900 K": 0.53}, "undoped_carriers_of_each_sign_per_cm3": {"300 K": 2500000000000000.0, "600 K": 3.7e+17, "900 K": 2.7e+18}, "fermi_level_above_the_conduction_band_bottom_eV": {"300 K": [-0.05, 0.01, 0.14, 0.49], "600 K": [-0.17, -0.05, 0.11, 0.48], "900 K": [-0.22, -0.13, 0.08, 0.47]}, "conductivity_mass_in_electron_masses": {"300 K": [0.28, 0.3, 0.37, 0.55], "600 K": [0.34, 0.35, 0.4, 0.55], "900 K": [0.39, 0.39, 0.43, 0.57]}, "seebeck_mass_in_electron_masses": {"300 K": [0.47, 0.48, 0.55, 0.76], "600 K": [0.53, 0.54, 0.59, 0.77], "900 K": [0.58, 0.59, 0.62, 0.77]}, "highest_power_factor_over_relaxation_time_1e10_W_per_m_K2_s": {"300 K": 4.7, "600 K": 14, "900 K": 26}, "doping_at_that_power_factor_per_cm3": {"300 K": 3e+19, "600 K": 1e+20, "900 K": 3e+20}, "seebeck_coefficient_at_that_power_factor_microvolt_per_K": {"300 K": -129, "600 K": -121, "900 K": -117}, "gap_of_these_bands_eV": 0.39}, "ground_state": {"method": "r²SCAN", "program": "dft", "energy_above_hull_meV_per_atom": 0, "magnetic_order": "none"}, "notes_on_the_results": {"notes": ["The undoped crystal's own electrons and holes change the coefficient by 10 μV/K or more up to 10¹⁸ per cm³ at 600 K and up to 10¹⁹ at 900 K, and the second set's often at heavier doping and lower temperature too. Those values, of which some even have their sign reversed, hang on the gap, and on giving electrons and holes the same relaxation time. r²SCAN usually makes a gap too narrow. HSE06 gives these bands a gap of 0.63 eV.", "The bands have a gap of 0.39 eV, against a gap of 0.73 eV without spin–orbit coupling.", "Within 0.3 eV of their bottom, the conduction bands have minima at Γ (one valley, shared by 2 bands)."]}, "run_times": {"this_property": ["r²SCAN+SOC single point with band energies, 4 runs (5 atoms, 256 k-points): from 8 s (bands at 11 k-points) to 14 s (bands at 31 k-points) on 4 vCPUs (AMD EPYC), summing to 45 s.", "BoltzTraP2, band interpolation and Boltzmann transport (5 atoms, 9 bands, 67 irreducible k-points): 10 s on 4 vCPUs (AMD EPYC).", "BoltzTraP2, band interpolation and search for valleys (5 atoms, 9 bands, 67 irreducible k-points): 9 s on 4 vCPUs (AMD EPYC).", "Together these used 4.3 vCPU-minutes."]}}